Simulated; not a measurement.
{"formula": "YCo2Ga5", "space_group": "Immm", "property": "plasma frequency and Fermi velocity", "method": {"name": "r²SCAN", "program": "The DFT code and BoltzTraP2 26.3.1", "known_error": "In our tests on 28 metals, its plasma frequencies missed the measured ones by 13% in the median and were mostly too high, most of all in the magnets Fe and FeSn, at 1.7 and 2.6 times the measured."}, "notes": ["BoltzTraP2 interpolated the bands from 268 irreducible k-points. The sums over the Fermi surface are at 300 K, without spin–orbit coupling. The plasma frequency is Drude's, unscreened. All electrons are taken to have one mean free path λ, which isn't calculated. Correlations that make electrons heavier are left out.", "The remaining notes are on the crystal's structure and ground state.", "r²SCAN puts the magnetic metals Cr, Fe and Co too low in energy beside many of their compounds, so one that has been made can seem unstable, most of all where that element is among its competing phases."], "structure": {"cell": {"a": 3.884, "b": 6.825, "c": 9.639}, "sites": [["Y", "2a", 0, 0, 0], ["Co", "4j", 0.5, 0, 0.265], ["Ga", "2d", 0.5, 0, 0.5], ["Ga", "8l", 0, 0.1956, 0.3437]], "relaxed_in": "r²SCAN", "starting_structure": "a calculated one from the Alexandria database"}, "values": {"plasma_frequency_eV": 4.03, "rms_fermi_velocity_1e5_m_per_s": 4.52, "resistivity_times_mean_free_path_1e-16_ohm_m2": 14.6, "lowest_plasma_frequency_eV": 3.41, "highest_plasma_frequency_eV": 4.54, "resistivity_times_mean_free_path_along_best_axis_1e-16_ohm_m2": 11.6, "resistivity_times_mean_free_path_along_worst_axis_1e-16_ohm_m2": 19.2}, "ground_state": {"method": "r²SCAN", "program": "dft", "energy_above_hull_meV_per_atom": 70, "magnetic_order": "none"}, "notes_on_the_results": {"notes": ["The plasma frequency is 4.54 eV along a, 4.07 along c and 3.41 along b, with a root mean square of 4.03. On their own k-mesh, these sums have 0.49 states per eV and atom at the Fermi level.", "The resistivity times λ is 11.6 × 10⁻¹⁶ Ω m² along a, 14.7 along c and 19.2 along b, with a harmonic mean of 14.6."]}, "run_times": {"this_property": ["r²SCAN single point with band energies (8 atoms, 320 k-points, bands at 102 k-points): 18 s on 4 vCPUs (AMD EPYC).", "r²SCAN single point with band energies, 2 runs (8 atoms, 320 k-points): 8 s (bands at 268 k-points) and 12 s (bands at 320 k-points) on 16 vCPUs (AMD EPYC).", "BoltzTraP2, band interpolation and Boltzmann transport, 2 runs (8 atoms): 5 s (6 bands, 268 irreducible k-points) and 6 s (5 bands, 102 irreducible k-points) on 4 vCPUs (AMD EPYC).", "Together these used 7.3 vCPU-minutes."]}}